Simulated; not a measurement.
{"formula": "Ag3SnCl8", "space_group": "C222", "property": "electric field gradients and quadrupole couplings", "method": {"name": "r²SCAN+rVV10", "program": "dft", "known_error": "In our tests on 74 crystals, none a known magnet or with a U, 83 quadrupole couplings lay typically 10% from the measured ones, but small ones can be far off, and in four salts with nearly degenerate d orbitals Fe's Mössbauer splittings were mostly 1.6 to 3 times too large."}, "notes": ["The gradients are for atoms at rest. Vzz is the tensor's principal value of largest size. A coupling is the size of eQVzz/h, for the isotope's tabulated quadrupole moment Q (Stone, IAEA, INDC(NDS)-0833, 2021). A site's number counts its element's sites in the structure's order.", "Spin–orbit coupling is left out, which can move the gradients at and beside Sn. In our tests it moved some heavy elements' by next to nothing, and Bi's in Bi₂Se₃ by over half.", "The gradients are those of the magnetic state, whose order, uneven filling of the orbitals or slight distortion can give a site a gradient or an asymmetry that the structure's symmetry forbids. Where it makes a site's atoms differ, the largest is given. An NQR line leaves out the hyperfine field of that order, which would split it.", "The remaining notes are on the crystal's structure and ground state.", "Without a U, r²SCAN+rVV10 can turn an insulating oxide or halide with moments into a metal.", "r²SCAN+rVV10 can give a metal moments that are too large, or that the real one lacks, and can choose the wrong order."], "caution": "Some of these results are doubtful; see the notes after them.", "values": {"sites": {"Ag1": {"Vzz_1e21_V_per_m2": 2.02, "asymmetry": 0.57}, "Ag2": {"Vzz_1e21_V_per_m2": -4.34, "asymmetry": 0.34}, "Sn": {"Vzz_1e21_V_per_m2": 4.18, "asymmetry": 0.2}, "Cl1": {"Vzz_1e21_V_per_m2": 16.4, "asymmetry": 0.92, "Vzz_axis": "towards a neighbouring Ag", "isotope": "35Cl", "quadrupole_coupling_size_MHz": 32.4, "highest_NQR_line_MHz": 18.4}, "Cl2": {"Vzz_1e21_V_per_m2": -16.5, "asymmetry": 0.46, "Vzz_axis": "at 90° to its shortest bond (to Sn)", "isotope": "35Cl", "quadrupole_coupling_size_MHz": 32.5, "highest_NQR_line_MHz": 16.8}, "Cl3": {"Vzz_1e21_V_per_m2": 15.6, "asymmetry": 0.07, "Vzz_axis": "towards a neighbouring Sn", "isotope": "35Cl", "quadrupole_coupling_size_MHz": 30.9, "highest_NQR_line_MHz": 15.5}}}, "structure": {"cell": {"a": 7.055, "b": 11.012, "c": 7.614}, "sites": [["Ag", "2a", 0, 0, 0], ["Ag", "4k", 0.25, 0.25, 0.7632], ["Sn", "2d", 0, 0, 0.5], ["Cl", "4g", 0, 0.2352, 0], ["Cl", "4h", 0, 0.2259, 0.5], ["Cl", "8l", 0.25, -0.0026, 0.7218]], "relaxed_in": "r²SCAN+rVV10", "starting_structure": "a calculated one from the Alexandria database"}, "ground_state": {"method": "r²SCAN+rVV10", "program": "dft", "energy_above_hull_meV_per_atom": 13, "magnetic_order": "ferromagnetic"}, "notes_on_the_results": {"notes": ["By Löwdin's projections, Cl1's p orbital along the axis of Vzz holds 1.68 electrons, and the two across it 1.92 each on average; Cl2's p orbital along the axis of Vzz holds 1.97 electrons, and the two across it 1.73 each on average; Cl3's p orbital along the axis of Vzz holds 1.62 electrons, and the two across it 1.91 each on average. These counts move charge from anions to cations, so they compare only between sites with like neighbours, and to about 0.03 electron. In our tests such counts followed large changes of a gradient, but not always those of about 10%.", "At Ag1, Ag2 and Sn, a coarser mesh of k-points may change the gradient by up to a quarter, or by 0.04 × 10²¹ V/m² where it is small.", "Where the asymmetry is near 1, Vzz's sign and axis say little.", "The remaining notes are on the crystal's structure and ground state.", "The ground state's Fermi level lies about 0.6 eV below a gap of about 1.2 eV, with 1 hole between them for every 12 atoms."]}, "run_times": {"this_property": ["r²SCAN+rVV10 single point with electric field gradients, 2 runs (12 atoms, spin-polarised): 32 s (300 k-points) and 1.9 min (700 k-points) on 16 vCPUs (AMD EPYC).", "r²SCAN+rVV10 single point (12 atoms, 300 k-points, spin-polarised): 45 s on 16 vCPUs (AMD EPYC).", "Together these used 52 vCPU-minutes."]}}